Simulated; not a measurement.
{"formula": "Na3Sc2PaS6", "space_group": "C2/m", "property": "plasma frequency and Fermi velocity", "method": {"name": "r²SCAN", "program": "The DFT code and BoltzTraP2 26.3.1", "known_error": "In our tests on 28 metals, its plasma frequencies missed the measured ones by 13% in the median and were mostly too high, most of all in the magnets Fe and FeSn, at 1.7 and 2.6 times the measured."}, "notes": ["BoltzTraP2 interpolated the bands from 330 irreducible k-points. The sums over the Fermi surface are at 300 K, without spin–orbit coupling. The plasma frequency is Drude's, unscreened. All electrons are taken to have one mean free path λ, which isn't calculated. Correlations that make electrons heavier are left out.", "In reality an actinide's 5f bands are much changed by spin–orbit coupling and by correlation, which are left out, so these figures are only a rough guide wherever those bands reach the Fermi level.", "These are the figures of the magnetic order that is given, and can change much with that order.", "The remaining notes are on the crystal's structure and ground state.", "Few compounds of Pa have been made, so a missing competing phase is likelier than usual.", "A partly filled 5f shell has several states in r²SCAN, and a calculation can end in one that is up to 0.1 eV per atom above the lowest, with another gap and another ranking of the magnetic orders.", "r²SCAN puts the filled 5f levels of protactinium too high and the empty ones too low, which can close a gap.", "r²SCAN can give a metal moments that are too large, or that the real one lacks, and can choose the wrong order."], "caution": "The crystal's structure or ground state is in some doubt; see the notes after the results.", "structure": {"cell": {"a": 6.654, "b": 11.53, "c": 6.997, "beta": 108.52}, "sites": [["Na", "2a", 0, 0, 0], ["Na", "4g", 0, 0.3343, 0], ["Sc", "4h", 0, 0.1668, 0.5], ["Pa", "2d", 0, 0.5, 0.5], ["S", "4i", 0.2304, 0, 0.7249], ["S", "8j", 0.2472, 0.3277, 0.7243]], "relaxed_in": "r²SCAN", "starting_structure": "a calculated one from the Alexandria database"}, "values": {"plasma_frequency_eV": 1.18, "rms_fermi_velocity_1e5_m_per_s": 1.61, "resistivity_times_mean_free_path_1e-16_ohm_m2": 63.6, "lowest_plasma_frequency_eV": 0.32, "highest_plasma_frequency_eV": 1.44, "resistivity_times_mean_free_path_along_best_axis_1e-16_ohm_m2": 43.3, "resistivity_times_mean_free_path_along_worst_axis_1e-16_ohm_m2": 600}, "ground_state": {"method": "r²SCAN", "program": "dft", "energy_above_hull_meV_per_atom": 35, "magnetic_order": "antiferromagnetic"}, "notes_on_the_results": {"notes": ["The plasma frequency is 1.44 eV along b, 1.41 along a and 0.32 normal to the ab plane, with a root mean square of 1.18. On their own k-mesh, these sums have 0.43 states per eV and atom at the Fermi level.", "The resistivity times λ is 43.3 × 10⁻¹⁶ Ω m² along b, 44.6 along a and 600 normal to the ab plane, with a harmonic mean of 63.6.", "The remaining notes are on the crystal's structure and ground state.", "The ground state's moments on protactinium are the spins alone, without the orbital moments that spin–orbit coupling brings. The real moments on protactinium, and their order, may be quite different, or they may vanish."]}, "run_times": {"this_property": ["r²SCAN single point with band energies, 5 runs (24 atoms, 225 k-points, spin-polarised): from 78 s to 6.2 min (both of those: bands at 320 k-points) on 16 vCPUs, summing to 15 min.", "BoltzTraP2, band interpolation and Boltzmann transport, 3 runs (24 atoms, 18 bands): from 5 s (47 irreducible k-points) to 6 s (330 irreducible k-points) on 4 vCPUs (Intel Xeon), summing to 17 s.", "Together these used 4.1 vCPU-hours."]}}